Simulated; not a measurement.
{"formula": "K3Na2TeO6", "space_group": "C2/m", "property": "magnetic ground state among collinear orders", "method": {"name": "r²SCAN", "program": "dft", "known_error": "On oxides and halides that come out as metals without a U in our tests, it told rightly whether a magnet has a net moment or is an antiferromagnet in 25 of 44, and gave moments to 32 of 38 that have no magnetic order. Its competing phases and elements may have used any of our builds. Put on one zero, their energies agreed within 0.13 meV per atom in nine of ten, but about one magnetic run in fifty ended in another state."}, "notes": ["The moments are spins alone, and a site's is that within a sphere whose radius is about 0.4 of its atom's shortest bond.", "A label such as O1 counts that element's sites, in the structure's order.", "The values with spin–orbit coupling rest on a further run, with no atom moved and the spins started along c. All the others leave it out.", "Without a U, r²SCAN can turn an insulating oxide or halide with moments into a metal.", "r²SCAN can give a metal moments that are too large, or that the real one lacks, and can choose the wrong order."], "caution": "Some of these results are doubtful; see the notes after them.", "values": {"magnetic_order": "ferromagnetic", "kind_of_order_is_decided_in_this_method": false, "net_moment_μB_per_formula_unit": 1.0, "magnetisation_T": 0.065, "site_moments_μB": {"O1": 0.19, "O2": 0.14}, "spin_polarisation_at_fermi_level_percent": -100, "whole_band_gap_of_the_insulating_spin_eV": 3.55, "with_spin_orbit": {"sizes_of_spin_moments_μB": {"O": 0.15}, "net_spin_moment_μB_per_formula_unit": 1.0}, "without_it_on_the_same_k_points": {"sizes_of_spin_moments_μB": {"O": 0.15}, "net_spin_moment_μB_per_formula_unit": 1.0}, "list_of_orders": [{"order": "parallel spins", "energy_meV_per_magnetic_atom": 0}, {"order": "spins opposed in none of the O1–O1 pairs at 3.56 Å, none at 3.85 Å and all at 5.59 Å", "energy_meV_per_magnetic_atom": 0.8}, {"order": "spins opposed in none of the O1–O1 pairs at 3.56 Å, all at 3.85 Å and none at 5.59 Å", "energy_meV_per_magnetic_atom": 1.3}, {"order": "spins opposed in all of the O1–O1 pairs at 3.56 Å, all at 3.85 Å and half at 5.59 Å", "energy_meV_per_magnetic_atom": 1.4}]}, "structure": {"cell": {"a": 5.919, "b": 10.217, "c": 6.231, "beta": 108.3}, "sites": [["K", "2a", 0, 0, 0], ["K", "4g", 0, 0.3173, 0], ["Na", "4h", 0, 0.1676, 0.5], ["Te", "2d", 0, 0.5, 0.5], ["O", "4i", 0.2952, 0, 0.6912], ["O", "8j", 0.1981, 0.3641, 0.6856]], "relaxed_in": "r²SCAN", "starting_structure": "a calculated one from the Alexandria database"}, "ground_state": {"method": "r²SCAN", "program": "dft", "energy_above_hull_meV_per_atom": 51}, "notes_on_the_results": {"notes": ["By their coarse meshes of k-points, the list's energies can be several meV off.", "The polarisation is averaged over about 0.1 eV, and is negative since it favours the minority spin.", "The magnetic order is undecided, since the lowest states are too close to rank with confidence. One of them has opposed spins and no net moment, and the values are for another.", "This is the lowest state found from 13 collinear starts. The list's distances and energies, per O, are from rougher runs with fewer k-points, on the structure relaxed from parallel spins. With the full k-points, and relaxed only where that promised a gain, the best other state lies 0.8 meV per O higher. The list leaves out further states, from +1.6 up.", "The ground state's Fermi level lies about 0.1 eV below a gap of about 3.2 eV, with 1 hole between them for every 12 atoms. It is a half-metal, with its gap in the majority spin."]}}